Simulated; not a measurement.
{"formula": "Sc3MgZn8", "space_group": "P3m1", "property": "orbital make-up of the electronic states", "method": {"name": "r²SCAN, with Löwdin's projections of the states", "program": "our DFT code", "known_error": "In our tests on 61 crystals, our DFT code and VASP agreed within 0.05 eV on a centre and 1 point on a share nine times in ten, but another choice of orbitals often changes a share by 10 to 60% of itself, and typically moves a centre by 0.1 eV, or by 0.3 for an early metal's d and 0.7 for a metal's p."}, "notes": ["Our DFT code projects the states on free atoms' orbitals, made orthogonal by Löwdin's method, and our own script averages over energy, so counts and shares are approximate.", "A shell's centre is the mean energy of the middle 80% of its filled states, over all its element's atoms, and its marks are the means around their 10% and 90% points. Its count includes its share of the bonds, so a formally empty shell has one too.", "In our tests against measurement (in arXiv:1505.05245 and arXiv:2007.11150), r²SCAN put the d states of Zn and Cd 1.6 to 3.2 eV too high.", "Energies are from the Fermi level, and states are counted down to −17 eV. A shell may have gaps between its marks, so its centre is a mean and needn't be a level. Weight in a distant band can pull a mark far out, and the centre too.", "Densities of states are of both spins, and are converged to about 5%, except beside narrow peaks and in dips. Those at the Fermi level are averaged over about 0.1 eV, so beside a steep edge they take in its tail.", "The rest of the states lies in shells that aren't named, such as most elements' outer s, or in no orbital, as between the atoms. Most metals' empty p shells aren't projected on, so their neighbours' counts and shares take in part of that weight.", "The d shell of Sc is wide enough to take in part of the neighbours' states, so its weight in the filled states and at the Fermi level can be too high."], "values": {"filled_shells": {"Sc 3d": {"electrons_per_atom": 2.2, "centre_eV": -1.61, "lower_mark_eV": -5.4, "upper_mark_eV": -0.2}, "Zn 3d": {"electrons_per_atom": 10.0, "centre_eV": -7.58, "lower_mark_eV": -8.1, "upper_mark_eV": -7.1}}, "states_at_the_fermi_level_per_eV_per_atom": 0.51, "mean_states_per_eV_per_atom_in_ranges_from_the_fermi_level": {"−1.5 to 0 eV": 0.46, "−0.3 to 0 eV": 0.48, "0 to 0.3 eV": 0.59, "0 to 1.5 eV": 0.65}, "shares_at_the_fermi_level_percent": {"Sc 3d": 65, "Zn 3d": 2, "the rest": 34}, "states_at_the_fermi_level_per_eV_per_atom_of_its_element": {"Sc 3d": 1.3, "Zn 3d": 0.012}}, "structure": {"cell": {"a": 5.191, "c": 8.429}, "sites": [["Sc", "1a", 0, 0, 0], ["Sc", "1a", 0, 0, 0.377], ["Sc", "1b", "1/3", "2/3", 0.4971], ["Mg", "1b", "1/3", "2/3", 0.8739], ["Zn", "1c", "2/3", "1/3", 0.444], ["Zn", "1c", "2/3", "1/3", 0.9404], ["Zn", "3d", 0.4966, 0.5034, 0.1892], ["Zn", "3d", 0.8374, 0.1626, 0.6873]], "relaxed_in": "r²SCAN", "starting_structure": "a guess, made by putting other elements into another crystal's structure, and relaxing or resizing it with learned potentials"}, "ground_state": {"method": "r²SCAN", "program": "our DFT code", "energy_above_hull_meV_per_atom": 4, "magnetic_order": "none"}, "notes_on_the_results": {"notes": ["Within 1.5 eV of the Fermi level the density of states, per eV and atom and averaged over about 0.1 eV, is highest (0.88) at +0.95 eV. It stays above half of that from −0.47 to +1.38 eV. Within 1.5 eV of the Fermi level it is lowest (0.29) at the upper end of that range."]}, "run_times": {"this_property": ["Our DFT code, r²SCAN single point with density of states (12 atoms, 320 k-points, 1,800-point k-mesh for the density of states): 41 s on 16 vCPUs (AMD EPYC)."]}}